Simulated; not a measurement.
{"formula": "Ba2AmS6", "space_group": "P4_2/nmc", "property": "band gap", "method": {"name": "HSE06, without phonons or spin–orbit coupling", "program": "our DFT code", "known_error": "We have no test on such magnets, and in our tests on four magnetic dioxides of actinides HSE06 missed the measured gap by 0.3 eV on average."}, "notes": ["The least direct gap is taken within one spin.", "With americium this gap may depend on the code: in our one test, of its diiodide, VASP's was 0.4 eV narrower than our DFT code's.", "HSE06's band edges were sought on its k-mesh, at points where the ground state's bands lie at or near their edges, and where its own levels pointed to a narrower gap. So a place that symmetry doesn't fix is usually taken from those bands, and is only rough.", "HSE06 with spin–orbit coupling isn't set up here for magnets.", "Spin–orbit coupling, which is left out, splits a partly filled f shell, and may change this gap markedly.", "Coordinates of k are in the reciprocal axes of the conventional cell.", "The remaining notes are on the crystal's structure and ground state.", "Nearly all the compounds of Am from which the hull is built are copies of like elements' compounds, so a missing competing phase is likelier than usual.", "A partly filled 5f shell has several states in r²SCAN, and a calculation can end in one that is up to 0.1 eV per atom above the lowest, with another gap and another ranking of the magnetic orders. In our tests against measurement, r²SCAN bound trivalent americium too weakly, by about 0.8 eV for each Am atom, and tetravalent by 0.4. So it can make americium divalent where it really isn't.", "The ground state's moments on americium are the spins alone, without the orbital moments that spin–orbit coupling brings. In trivalent americium, the usual kind, the orbital moment cancels the spin, so americium may really have no moment.", "r²SCAN puts the filled 5f levels of americium too high and the empty ones too low, so the real gap may be much wider than r²SCAN's.", "The ground state's two gaps alone don't show whether spin–orbit coupling has inverted the bands.", "r²SCAN+rVV10 can choose the wrong magnetic order, or give one to a crystal that really has none."], "values": {"band_gap_eV": 0.81, "gap_type": "indirect", "valence_top_at": "near k = (0.38, 0, 0.33)", "conduction_bottom_at": "near k = (0.25, 0.21, 0)", "least_direct_gap_eV": 0.85, "least_direct_gap_at": "near k = (0.36, 0, 0.5)", "band_gap_with_spin_orbit_eV": null}, "structure": {"origin_choice": 2, "cell": {"a": 5.423, "c": 15.794}, "sites": [["Ba", "4c", 0.75, 0.25, 0.1183], ["Am", "2a", 0.75, 0.25, 0.75], ["S", "4d", 0.25, 0.25, 0.2311], ["S", "8g", 0.25, 0.5594, 0.4184]], "relaxed_in": "r²SCAN+rVV10", "starting_structure": "a guess, made by putting other elements into another crystal's structure, with its cell estimated from like compounds, by learned potentials and a fit to DFT's volumes"}, "ground_state": {"method": "r²SCAN+rVV10", "program": "our DFT code", "energy_above_hull_meV_per_atom": 23, "band_gap_eV": 0.19, "band_gap_with_spin_orbit_eV": 0.2, "magnetic_order": "ferromagnetic"}, "notes_on_the_results": {"notes": ["Both edges belong to the majority spin."]}, "run_times": {"this_property": ["Our DFT code, HSE06 single point with band energies, 3 runs (18 atoms, 16 k-points, bands at 6 k-points, spin-polarised): 7.5 to 7.7 min each on 16 vCPUs (Intel Xeon), summing to 23 min.", "Our DFT code, PBEsol+U single point, 6 runs (18 atoms, 9 k-points, spin-polarised): 30 to 50 s each on 4 vCPUs (Intel Xeon), summing to 3.8 min.", "Our DFT code, PBEsol+U search for the lowest filling of the orbitals (18 atoms, 9 k-points, spin-polarised, light settings): 6.2 min on 4 vCPUs (Intel Xeon).", "Together these used 6.8 vCPU-hours."]}}